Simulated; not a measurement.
{"formula": "CaIr2Si", "space_group": "I4_1/amd", "property": "relaxed structure and formation energy", "method": {"name": "r²SCAN", "program": "our DFT code", "known_error": "On alloys and other crystals with few anions or none in our tests, it missed measured formation enthalpies by 0.05 eV per atom and volumes by 1.5% on average. Its competing phases and elements may have used any of our builds. Put on one zero, their energies agreed within 0.13 meV per atom in nine of ten, but about one magnetic run in fifty ended in another state."}, "notes": ["A learned potential took the relaxation's first steps, and DFT finished it. No distortion of lower symmetry was looked for, except any that an order of spins or orbitals brings, so the crystal may be unstable against one.", "The values with spin–orbit coupling rest on a further run, with no atom moved and the spins started along c. All the others leave it out. In our tests on six compounds, our DFT code and VASP differed by 0.01 eV per atom on average in the coupling's effect on the formation energy.", "The hull is built from a list of measured and predicted phases of these elements, in the same method. Most of those were relaxed by a learned potential and then loosely by DFT, which in a few left the potential's cell as it was.", "In our tests the cohesive energies of 22 transition metals missed by 0.4 eV per atom on average, and a compound carries its elements' errors in proportion.", "The states at the Fermi level are averaged over about 0.1 eV.", "A label such as Ir1 counts that element's sites, in the structure's order.", "The formation energy is relative to fcc Ca, fcc Ir and diamond Si.", "Our list of phases has no other structure of this formula, so none was compared."], "caution": "Some of these results are doubtful; see the notes after them.", "values": {"formation_energy_eV_per_atom": -0.831, "energy_above_hull_meV_per_atom": 12, "cohesive_energy_eV_per_atom": 6.08, "band_gap_eV": 0.0, "states_at_fermi_level_per_eV_per_atom": 0.36, "unenhanced_sommerfeld_coefficient_mJ_per_K2_per_mol_of_atoms": 0.85, "density_g_per_cm3": 10.41, "volume_Å3_per_atom": 18.05, "magnetic_order": "ferrimagnetic", "kind_of_order_is_decided_in_this_method": false, "net_moment_μB_per_formula_unit": 0.1, "formation_energy_with_spin_orbit_eV_per_atom": -0.809, "band_gap_with_spin_orbit_eV": 0.0, "states_at_fermi_level_with_spin_orbit_per_eV_per_atom": 0.36, "dimensions_of_bonding": 3, "is_polar": false, "nearest_neighbours_Å": {"Ir–Si": 2.35, "Ca–Ir": 3.06}, "neighbours": {"Ca": "10 Ir (2 at 3.06, 4 at 3.12 and 4 at 3.27 Å) and 4 Si at 3.22 Å [1 more Si at 3.75 Å]", "Ir1": "4 Si at 2.41 Å, 4 Ir at 2.94 Å and 4 Ca at 3.27 Å", "Ir2": "4 Si at 2.41 Å, 4 Ir at 2.94 Å and 4 Ca at 3.27 Å", "Ir3": "1 Si at 2.35 Å, 2 Ir at 2.41 Å and 6 Ca (2 at 3.06 and 4 at 3.12 Å)", "Si": "5 Ir (1 at 2.35 and 4 at 2.41 Å) and 4 Ca at 3.22 Å [1 more Ca at 3.75 Å]"}, "shortest_distances_of_other_pairs_Å": {"Si–Si": 3.82, "Ca–Ca": 3.89}, "lowest_mixture_of_other_formulas": [{"formula": "CaIr2Si2", "space_group": "I4/mmm", "share_of_atoms": 0.625, "formation_energy_eV_per_atom": -1.022, "structure_is_by_analogy": true}, {"formula": "CaIr2", "space_group": "P6_3/mmc", "share_of_atoms": 0.375, "formation_energy_eV_per_atom": -0.545, "structure_is_by_analogy": true}], "energy_above_that_mixture_meV_per_atom": 12}, "structure": {"origin_choice": 2, "cell": {"a": 4.161, "c": 33.366}, "sites": [["Ca", "8e", 0, 0.25, 0.0492], ["Ir", "4a", 0, 0.75, 0.125], ["Ir", "4b", 0, 0.25, 0.375], ["Ir", "8e", 0, 0.25, 0.2318], ["Si", "8e", 0, 0.25, 0.1615]], "relaxed_in": "r²SCAN", "before_relaxation": {"source": "a calculated one, made by putting other elements into a structure from the Materials Project or the Crystallography Open Database and relaxing it with the learned potential PET-OMat", "space_group": "I4_1/amd", "origin_choice": 2, "cell": {"a": 4.166, "c": 33.88}, "sites": [["Ca", "8e", 0, 0.25, 0.0489], ["Ir", "4a", 0, 0.75, 0.125], ["Ir", "4b", 0, 0.25, 0.375], ["Ir", "8e", 0, 0.25, 0.2308], ["Si", "8e", 0, 0.25, 0.1614]]}}, "notes_on_the_results": {"notes": ["The magnetic order is undecided, since the lowest states are too close to rank with confidence. DFT often gives a metal weak moments that the real one lacks, so this one's may not be real."]}, "run_times": {"relaxation_and_ground_state": ["The learned potential PET-MAD, first guess at the structure, which DFT may not use (16 atoms): 9 s on 4 vCPUs (AMD EPYC).", "Our DFT code, r²SCAN single point, 8 runs (16 atoms): from 8 s (144 k-points, light settings) to 52 s (288 k-points, spin-polarised) on 4 vCPUs, summing to 3.8 min.", "Our DFT code, r²SCAN single point, 6 runs (spin-polarised): from 20 s (16 atoms, 144 k-points, light settings) to 3.0 min (32 atoms, 100 k-points, light settings) on 16 vCPUs, summing to 7.4 min.", "Our DFT code, r²SCAN single point (32 atoms, 100 k-points, spin-polarised, light settings): 4 s on one H100 GPU.", "Our DFT code, r²SCAN relaxation (16 atoms, 243 k-points, spin-polarised, 6 steps): 53 s on 16 vCPUs (Intel Xeon).", "Our DFT code, r²SCAN single point with band energies (32 atoms, 196 k-points, bands at 129 k-points, spin-polarised): 3.0 min on 16 vCPUs (Intel Xeon).", "Our DFT code, r²SCAN single point with density of states (32 atoms, 49 k-points, 392-point k-mesh for the density of states, spin-polarised): 68 s on 16 vCPUs (AMD EPYC).", "Our DFT code, r²SCAN+SOC single point with density of states (32 atoms, 49 k-points, 392-point k-mesh for the density of states): 49 min on 16 vCPUs (Intel Xeon).", "Together these used 17 vCPU-hours and 4 s of an H100."]}}